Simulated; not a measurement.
{"material": "amorphous Mg₀.₈Ti₀.₂O₁.₂ on GaN", "family": "amorphous insulators on GaN and silicon carbide", "design": {"channel": "GaN", "host": "Mg", "guest": "Ti", "share": 0.2, "nitrogen": 0}, "what": "one cell of amorphous Mg₀.₈Ti₀.₂O₁.₂", "formula": "Mg44Ti11O66", "method": "Quenched from the melt with the learned potential PET-MAD, which also gave the vibrations, and relaxed with its cell in r²SCAN (our DFT code). The gap with vibrations is from one snapshot, so its difference from the gap at rest is noisy. A gap is at Γ. It passes over one filled level for every 20 anions, and up to as many empty ones that are spread over fewer than ten atoms. The optical permittivity is from r²SCAN in VASP.", "check_against_measurements": {"summary": "Barriers for holes were compared with 18 photoemission values from three groups, mostly of simple oxides on GaN. A change of insulator within one group's values was 0.63 eV off, against 1.03 eV for predicting no change, but among the metal oxides alone it was hardly better than predicting no change. Barriers for electrons failed the same check (1.6 eV off, no better than no change), and oxynitrides, the interface's own dipole and the other properties are unchecked.", "properties": {"barrier for holes": {"bar": "missed, with an error in a change of 0.63 eV, where 0.5 was allowed and predicting no change gives 1.03", "least_change_taken_as_resolved": "0.65 eV"}}, "failed": {"barrier for electrons": "an error in a change of 1.63 eV, against a bar of 0.50 and 1.60 for predicting no change"}}, "known_limit": "Against 12 measured cases on GaN and SiC, ten of this method's conduction edges were within about 0.8 eV, as often high as low. MgO's was about 3 eV too low, and that of an oxide of Al and Ti 1.5 eV too high. So a change in the barrier for electrons between insulators was no better than predicting none.", "caveats": ["By our own rule, a cell is partly crystallised if its cations' strongest Bragg peak is over half a perfect crystal's. Glassy ones have 0.15 to 0.4 of it, and some lie between.", "The hybrid's gaps of these glasses can miss those of real films by about 2 eV either way. Silica's is 9.9 eV against a measured 8.9 (Afanas'ev and Stesmans, 2000), and MgO's barriers on GaN are 2.3 eV for holes and 0.1 for electrons, against a measured 1.2 and 2.8 (Supardan and colleagues, 2019)."], "quench_ps": 14.7, "partly_crystallised": false, "density_g_cm3": 3.068, "optical_permittivity_zz": 3.218, "gap_ev": {"r2scan": 3.782, "hse06": 4.923, "dielectric_dependent_pbe0": 6.64, "dielectric_dependent_pbe0_with_vibrations": 6.214}, "cations": {"Mg": {"anions_around": 4.682, "median_bond_angstrom": 2.03}, "Ti": {"anions_around": 4.818, "median_bond_angstrom": 1.876}}, "largest_force_left_ev_angstrom": 0.039, "structure_from_learned_potential": {"lattice_angstrom": [[11.308, 0.0, 0.0], [0.0, 11.308, 0.0], [0.0, 0.0, 11.308]], "sites_fractional": [["O", 0.8551, 0.2664, 0.4939], ["O", 0.002, 0.5052, 0.1485], ["O", 0.7991, 0.4468, 0.641], ["O", 0.2259, 0.4879, 0.7854], ["O", 0.4966, 0.6992, 0.0571], ["O", 0.6338, 0.1493, 0.2244], ["O", 0.036, 0.7978, 0.2246], ["Mg", 0.027, 0.6354, 0.4361], ["Ti", 0.5906, 0.4599, 0.0014], ["Ti", 0.8194, 0.2783, 0.6795], ["O", 0.9288, 0.5475, 0.8841], ["O", 0.8651, 0.2297, 0.0761], ["O", 0.2956, 0.6669, 0.2014], ["O", 0.5584, 0.3776, 0.7206], ["Mg", 0.886, 0.3893, 0.9531], ["O", 0.2619, 0.9551, 0.8398], ["Mg", 0.075, 0.1917, 0.8242], ["Mg", 0.5589, 0.0066, 0.8545], ["Ti", 0.92, 0.8391, 0.1231], ["Mg", 0.8285, 0.4975, 0.2117], ["O", 0.9634, 0.195, 0.686], ["Mg", 0.8816, 0.0381, 0.7262], ["Mg", 0.7039, 0.2879, 0.1382], ["Mg", 0.4423, 0.8116, 0.707], ["Mg", 0.8835, 0.4353, 0.4864], ["Ti", 0.201, 0.6421, 0.8314], ["Mg", 0.6185, 0.243, 0.8226], ["Ti", 0.4117, 0.9176, 0.4843], ["O", 0.2601, 0.4248, 0.1009], ["Mg", 0.293, 0.2, 0.5626], ["Mg", 0.6841, 0.778, 0.6402], ["Mg", 0.9917, 0.166, 0.5121], ["Ti", 0.3351, 0.1195, 0.847], ["O", 0.1795, 0.0399, 0.2613], ["Mg", 0.4937, 0.6378, 0.5109], ["Ti", 0.2152, 0.188, 0.3183], ["Mg", 0.3765, 0.8677, 0.9419], ["O", 0.8178, 0.6979, 0.7269], ["O", 0.6638, 0.6993, 0.4824], ["O", 0.9297, 0.064, 0.8934], ["Mg", 0.0866, 0.956, 0.9031], ["O", 0.1495, 0.1943, 0.4632], ["Mg", 0.7953, 0.6582, 0.8936], ["O", 0.6913, 0.6245, 0.2498], ["O", 0.7916, 0.307, 0.8339], ["Mg", 0.6487, 0.7465, 0.1261], ["Ti", 0.7766, 0.6912, 0.3753], ["O", 0.3374, 0.7216, 0.8219], ["O", 0.0303, 0.9394, 0.7267], ["Mg", 0.596, 0.4802, 0.2938], ["Mg", 0.3358, 0.4431, 0.4318], ["O", 0.4357, 0.5002, 0.9277], ["Mg", 0.1779, 0.7623, 0.1146], ["Mg", 0.1999, 0.4006, 0.9371], ["O", 0.4157, 0.791, 0.3831], ["O", 0.1095, 0.281, 0.2248], ["O", 0.3348, 0.3637, 0.5983], ["O", 0.3716, 0.0657, 0.443], ["Mg", 0.394, 0.4011, 0.7804], ["O", 0.3249, 0.2771, 0.9021], ["O", 0.7322, 0.3712, 0.2909], ["Mg", 0.929, 0.5541, 0.7094], ["Mg", 0.9967, 0.6213, 0.018], ["O", 0.8007, 0.9217, 0.6205], ["O", 0.8423, 0.9847, 0.1249], ["O", 0.0993, 0.6975, 0.715], ["Ti", 0.8488, 0.9225, 0.461], ["Mg", 0.4749, 0.1787, 0.3304], ["Mg", 0.191, 0.9753, 0.687], ["Ti", 0.8212, 0.0938, 0.0032], ["O", 0.2198, 0.1447, 0.7154], ["O", 0.5743, 0.2126, 0.4741], ["O", 0.822, 0.7224, 0.0599], ["O", 0.0498, 0.3223, 0.9356], ["Mg", 0.5162, 0.35, 0.5565], ["O", 0.4245, 0.0427, 0.9692], ["O", 0.9849, 0.0005, 0.4487], ["Mg", 0.7028, 0.9853, 0.254], ["O", 0.1796, 0.5056, 0.3511], ["Mg", 0.4218, 0.8009, 0.1908], ["O", 0.3848, 0.16, 0.173], ["O", 0.0285, 0.5094, 0.5676], ["Mg", 0.6315, 0.071, 0.5626], ["O", 0.507, 0.4514, 0.148], ["O", 0.5059, 0.4818, 0.4378], ["O", 0.7493, 0.447, 0.0615], ["Mg", 0.7239, 0.2227, 0.3828], ["O", 0.1499, 0.1027, 0.9847], ["Mg", 0.047, 0.2143, 0.0719], ["O", 0.0259, 0.825, 0.0018], ["O", 0.1449, 0.7656, 0.4355], ["Mg", 0.2713, 0.6727, 0.3653], ["O", 0.4733, 0.1279, 0.7606], ["Mg", 0.0999, 0.9088, 0.3478], ["O", 0.339, 0.2871, 0.3612], ["O", 0.9041, 0.7613, 0.4902], ["O", 0.3081, 0.8738, 0.6044], ["O", 0.5732, 0.2999, 0.9878], ["O", 0.2981, 0.8781, 0.0935], ["O", 0.5733, 0.9034, 0.1736], ["O", 0.6705, 0.0871, 0.9519], ["O", 0.7214, 0.1462, 0.6909], ["Mg", 0.2124, 0.7333, 0.5861], ["Mg", 0.2694, 0.045, 0.1028], ["Mg", 0.9468, 0.7998, 0.6668], ["Mg", 0.194, 0.4756, 0.6133], ["O", 0.8001, 0.8413, 0.3045], ["Mg", 0.5302, 0.0665, 0.1048], ["O", 0.5431, 0.6654, 0.6784], ["O", 0.3072, 0.6012, 0.5288], ["Mg", 0.3786, 0.5674, 0.0889], ["O", 0.5424, 0.9148, 0.582], ["O", 0.5331, 0.8442, 0.8469], ["Ti", 0.1397, 0.444, 0.2087], ["Mg", 0.4026, 0.3069, 0.0712], ["Mg", 0.6546, 0.5229, 0.7169], ["O", 0.7365, 0.0374, 0.419], ["O", 0.8839, 0.5618, 0.3684], ["Mg", 0.5058, 0.666, 0.8788], ["O", 0.652, 0.5711, 0.8856], ["O", 0.1663, 0.6312, 0.9868]]}, "structure_after_r2scan": {"lattice_angstrom": [[11.085, 0.194, 0.107], [0.194, 11.484, 0.063], [0.107, 0.063, 11.281]], "sites_fractional": [["O", 0.8635, 0.2681, 0.4908], ["O", 0.0, 0.4813, 0.1596], ["O", 0.8049, 0.4451, 0.6474], ["O", 0.2264, 0.5012, 0.7972], ["O", 0.518, 0.6807, 0.0629], ["O", 0.6265, 0.1488, 0.2202], ["O", 0.0316, 0.798, 0.2088], ["Mg", 0.0332, 0.6295, 0.4358], ["Ti", 0.5905, 0.4703, 0.0068], ["Ti", 0.8223, 0.2772, 0.6787], ["O", 0.9319, 0.5417, 0.8868], ["O", 0.8651, 0.2234, 0.0791], ["O", 0.301, 0.6748, 0.2007], ["O", 0.5613, 0.3807, 0.7234], ["Mg", 0.8823, 0.3863, 0.9532], ["O", 0.2746, 0.9706, 0.8101], ["Mg", 0.0688, 0.2007, 0.8275], ["Mg", 0.5605, 0.0087, 0.8545], ["Ti", 0.9299, 0.8436, 0.0956], ["Mg", 0.8272, 0.4872, 0.2239], ["O", 0.9691, 0.1919, 0.6799], ["Mg", 0.8827, 0.0391, 0.7185], ["Mg", 0.6981, 0.2891, 0.1401], ["Mg", 0.428, 0.8249, 0.7067], ["Mg", 0.8946, 0.4341, 0.4944], ["Ti", 0.1904, 0.6515, 0.8407], ["Mg", 0.6199, 0.2453, 0.8284], ["Ti", 0.423, 0.9088, 0.4674], ["O", 0.2572, 0.4225, 0.1086], ["Mg", 0.2755, 0.2315, 0.5638], ["Mg", 0.6763, 0.7785, 0.6475], ["Mg", 0.9952, 0.1532, 0.5025], ["Ti", 0.3348, 0.1324, 0.8413], ["O", 0.171, 0.029, 0.2492], ["Mg", 0.4886, 0.6366, 0.5177], ["Ti", 0.2351, 0.1531, 0.3214], ["Mg", 0.3698, 0.8824, 0.9291], ["O", 0.817, 0.6998, 0.7304], ["O", 0.6666, 0.6807, 0.4989], ["O", 0.9304, 0.0626, 0.8852], ["Mg", 0.0974, 0.9644, 0.8788], ["O", 0.1688, 0.1302, 0.4787], ["Mg", 0.7959, 0.6545, 0.8943], ["O", 0.6955, 0.6201, 0.2584], ["O", 0.7988, 0.2956, 0.8372], ["Mg", 0.6616, 0.7432, 0.1367], ["Ti", 0.7769, 0.6863, 0.3858], ["O", 0.3245, 0.7344, 0.8332], ["O", 0.0389, 0.9426, 0.7055], ["Mg", 0.5929, 0.4828, 0.2977], ["Mg", 0.3324, 0.4424, 0.4354], ["O", 0.4329, 0.5068, 0.9331], ["Mg", 0.1811, 0.762, 0.1075], ["Mg", 0.196, 0.4079, 0.944], ["O", 0.4302, 0.7741, 0.3848], ["O", 0.1183, 0.2633, 0.2417], ["O", 0.3321, 0.3798, 0.608], ["O", 0.3904, 0.0416, 0.3892], ["Mg", 0.3953, 0.4107, 0.7884], ["O", 0.3279, 0.2855, 0.905], ["O", 0.7261, 0.365, 0.2936], ["Mg", 0.9322, 0.557, 0.7115], ["Mg", 0.9877, 0.5978, 0.0339], ["O", 0.7958, 0.9206, 0.6244], ["O", 0.8378, 0.981, 0.1164], ["O", 0.0937, 0.6963, 0.7138], ["Ti", 0.837, 0.9188, 0.4601], ["Mg", 0.4806, 0.1832, 0.3328], ["Mg", 0.1927, 0.008, 0.6532], ["Ti", 0.8211, 0.0968, 0.9986], ["O", 0.2179, 0.169, 0.719], ["O", 0.5697, 0.2152, 0.4796], ["O", 0.8341, 0.7203, 0.0538], ["O", 0.0505, 0.3236, 0.9446], ["Mg", 0.5145, 0.3522, 0.5624], ["O", 0.4189, 0.0492, 0.9701], ["O", 0.972, 0.9953, 0.4357], ["Mg", 0.6987, 0.9848, 0.2532], ["O", 0.1829, 0.5066, 0.3515], ["Mg", 0.4269, 0.7968, 0.1798], ["O", 0.3687, 0.1642, 0.1807], ["O", 0.035, 0.5088, 0.5713], ["Mg", 0.6249, 0.0734, 0.5683], ["O", 0.5017, 0.4463, 0.157], ["O", 0.5019, 0.4823, 0.4432], ["O", 0.7515, 0.4493, 0.067], ["Mg", 0.7264, 0.2227, 0.3901], ["O", 0.1518, 0.1042, 0.9747], ["Mg", 0.0514, 0.2131, 0.0801], ["O", 0.0413, 0.8392, 0.9802], ["O", 0.141, 0.7644, 0.4257], ["Mg", 0.2771, 0.6731, 0.3651], ["O", 0.48, 0.1337, 0.7595], ["Mg", 0.0888, 0.9019, 0.3374], ["O", 0.3284, 0.2768, 0.3896], ["O", 0.9031, 0.7582, 0.4908], ["O", 0.3049, 0.8839, 0.5839], ["O", 0.5765, 0.31, 0.9917], ["O", 0.3001, 0.877, 0.0832], ["O", 0.5734, 0.9019, 0.1671], ["O", 0.6669, 0.0913, 0.9512], ["O", 0.7255, 0.1485, 0.6866], ["Mg", 0.2024, 0.7511, 0.5823], ["Mg", 0.2685, 0.0431, 0.0938], ["Mg", 0.9434, 0.8025, 0.6656], ["Mg", 0.2, 0.5015, 0.6265], ["O", 0.7799, 0.8385, 0.3175], ["Mg", 0.5276, 0.0643, 0.1042], ["O", 0.5308, 0.6694, 0.6867], ["O", 0.3025, 0.6124, 0.5339], ["Mg", 0.3769, 0.5647, 0.096], ["O", 0.5434, 0.9143, 0.5784], ["O", 0.5301, 0.8493, 0.8433], ["Ti", 0.14, 0.4237, 0.2233], ["Mg", 0.4034, 0.3095, 0.0728], ["Mg", 0.653, 0.5249, 0.7145], ["O", 0.7288, 0.0412, 0.419], ["O", 0.8893, 0.556, 0.3737], ["Mg", 0.5034, 0.6702, 0.8785], ["O", 0.6539, 0.5678, 0.8824], ["O", 0.1557, 0.6271, 0.9972]]}, "run_times": ["r²SCAN and HSE06 on the channel's crystal in our DFT code (4 atoms): 11 s on 16 vCPUs (Intel Xeon).", "melt, quench and vibrations of the glass with PET-MAD, 6 runs (121 atoms): 2,128 to 2,316 s each on 4 vCPUs (Intel Xeon).", "r²SCAN relaxation of the glass in our DFT code, 6 runs (121 atoms): 123 to 531 s each on 16 vCPUs (AMD EPYC, Intel Xeon).", "levels of the glass in our DFT code, once with HSE06 and twice with dielectric-dependent PBE0, 6 runs (121 atoms): 325 to 591 s each on 16 vCPUs (AMD EPYC, Intel Xeon).", "melt and quench of the insulator on the channel with PET-MAD, 10 runs (309 atoms): 730 to 3,149 s each on 16 vCPUs (AMD EPYC, Intel Xeon).", "r²SCAN relaxation of the stack in our DFT code, 10 runs (399 atoms): 461 to 1,202 s each on 16 vCPUs (AMD EPYC, Intel Xeon)."]}